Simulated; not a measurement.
{"formula": "LiZnF4", "space_group": "P2_1/c", "property": "orbital make-up of the electronic states", "method": {"name": "r²SCAN, with Löwdin's projections of the states", "program": "our DFT code", "known_error": "In our tests on 61 crystals, our DFT code and VASP agreed within 0.05 eV on a centre and 1 point on a share nine times in ten, but another choice of orbitals often changes a share by 10 to 60% of itself, and typically moves a centre by 0.1 eV, or by 0.3 for an early metal's d and 0.7 for a metal's p."}, "notes": ["Our DFT code projects the states on free atoms' orbitals, made orthogonal by Löwdin's method, and our own script averages over energy, so counts and shares are approximate.", "A shell's centre is the mean energy of the middle 80% of its filled states, over all its element's atoms, and its marks are the means around their 10% and 90% points. Its count includes its share of the bonds, so a formally empty shell has one too.", "What a shell has below the lowest energy that is counted, as in the 2s bands of N, O and F, is left out, so its count can be short.", "In our tests against measurement (in arXiv:1505.05245 and arXiv:2007.11150), r²SCAN put the d states of Zn and Cd 1.6 to 3.2 eV too high.", "Energies are from the valence-band top, and states are counted down to −12 eV, or −17 for Zn 3d. A shell may have gaps between its marks, so its centre is a mean and needn't be a level. Weight in a distant band can pull a mark far out, and the centre too.", "The shares of the highest filled and the lowest empty state are means over any states that are degenerate with them. Those within 0.3 eV can differ, since a flatter band nearby can outweigh that state.", "The rest of the states lies in shells that aren't named, such as most elements' outer s, or in no orbital, as between the atoms. Most metals' empty p shells aren't projected on, so their neighbours' counts and shares take in part of that weight.", "The remaining notes are on the crystal's structure and ground state.", "r²SCAN can choose the wrong magnetic order, or give one to a crystal that really has none."], "caution": "The crystal's structure or ground state is in some doubt; see the notes after the results.", "values": {"filled_shells": {"Zn 3d": {"electrons_per_atom": 9.6, "centre_eV": -4.54, "lower_mark_eV": -5.6, "upper_mark_eV": -1.8}, "F 2p": {"electrons_per_atom": 5.7, "centre_eV": -1.76, "lower_mark_eV": -4.5, "upper_mark_eV": -0.5}}, "shares_within_0.3_eV_of_the_valence_band_top_percent": {"F 2p": 85, "Zn 3d": 14, "the rest": 1}, "shares_within_0.3_eV_of_the_conduction_band_bottom_percent": {"F 2p": 71, "Zn 3d": 27, "the rest": 1}, "shares_of_the_highest_filled_state_percent": {"F 2p": 86, "Zn 3d": 13, "the rest": 1}, "shares_of_the_lowest_empty_state_percent": {"F 2p": 70, "Zn 3d": 28, "the rest": 2}, "other_spins_edge_below_the_valence_band_top_eV": 0.13, "other_spins_edge_above_the_conduction_band_bottom_eV": 7.02, "top_and_bottom_have_opposite_spins": false}, "structure": {"cell": {"a": 5.377, "b": 4.589, "c": 5.633, "beta": 113.21}, "sites": [["Li", "2a", 0, 0, 0], ["Zn", "2d", 0.5, 0, 0.5], ["F", "4e", 0.1654, 0.1806, 0.3528], ["F", "4e", 0.3528, 0.7136, 0.6448]], "relaxed_in": "r²SCAN", "starting_structure": "a calculated one from the Alexandria database"}, "ground_state": {"method": "r²SCAN", "program": "our DFT code", "energy_above_hull_meV_per_atom": 24, "magnetic_order": "ferromagnetic"}, "notes_on_the_results": {"notes": ["The remaining notes are on the crystal's structure and ground state.", "In r²SCAN, a gap as narrow as this crystal's is often half the real one, or less."]}, "run_times": {"this_property": ["Our DFT code, r²SCAN single point with density of states (12 atoms, 252 k-points, 1,452-point k-mesh for the density of states, spin-polarised): 42 s on 16 vCPUs (Intel Xeon)."]}}